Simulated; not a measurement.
{"guest": "F", "face": "C54-TiSi₂(131)", "about": "F on the face and between the atoms under it. That bears on whether it gathers at the face of a growing film of TiSi2, or is buried in it. The face was cut from the crystal with a = 4.81, b = 8.27, c = 8.54 Å, with Si and Ti outermost.", "coverage": "1 F atom in the cell, or 1.4 on each nm²", "method": "Plane-wave PAW DFT in VASP 6.6.1, with its usual datasets at 450 eV. rev-vdW-DF2 made the structures, from the proposals of the learned potential PET-MAD. RPBE, BEEF-vdW and r²SCAN+rVV10 are single points on those, with all lengths scaled to each one's own lattice. The face is an ideal one, in a small cell with no other defect, and energies are electronic unless they say otherwise. The slab is Ti20Si40, 9.8 Å thick with its lowest 18 atoms held, in a cell of 0.74 nm² by 23.3 Å. Its k-mesh is 3×2 shifted for structures and 4×4 shifted for energies, which are extrapolated from a Gaussian smearing of 0.2 eV, and have a dipole correction. The slab's runs have no spin, and each state was tested for a magnet from one start in rev-vdW-DF2. Against rev-vdW-DF2's, lengths are +0.7% in RPBE, -0.1% in BEEF-vdW, -0.4% in r²SCAN+rVV10. A depth is measured from the surface that a ball of radius 4 Å traces as it rolls over the film's nuclei. An atom is on the face where that is negative, shallow down to 2.15 Å, and deep from there to 4.3 Å.", "search": "PET-MAD relaxed 224 starts of the atom, on the face and under it, and found 44 minima that leave the other atoms on their sites. DFT relaxed the lowest few of each zone, and also started in up to three shallow holes where PET-MAD has no minimum. A zone's state is the lowest that ended there. Any structure in which whole planes of the film had slid was set aside, even if lower, since these values are for the unfaulted film. PET-MAD then tried 22 bands between near minima, and 48 pushes of the atom. A top is the highest saddle that DFT converged on the lowest route that was found between two states, and was followed down on both sides. A route may begin at any site on the face whose depth is less than −0.8 Å, since moves along the face are taken to be easier. A lower state or route may exist, and a hop this near the face needn't have the bulk's barrier. Last, as a test, each buried state with a film atom over 0.6 Å off its clean site was shaken at random, by about 0.08 Å an atom, and relaxed again. One such shake can miss an unstable state.", "known_errors": ["Our check against measurements, mostly quoted ones, had only lone atoms in pure metals, with no halogen and only two on a lattice site. It added the interstitials' zero-point energies. For the deepest H's energy against the enthalpy of solution in the bulk, in 14 cases (H), rev-vdW-DF2 was off by a mean 0.11 eV (24% of their mean size), and by 21% in the changes between them, which met our mark. The first figure is 42% in RPBE, 52% in BEEF-vdW and 23% in r²SCAN+rVV10. For the face's state against the deepest, beside the enthalpy of segregation, in 15 cases (C, S, Si and H), rev-vdW-DF2 was off by a mean 0.29 eV (23% of their mean size), and by 56% in the changes between them, which missed our mark. The first figure is 25% in RPBE, 25% in BEEF-vdW and 30% in r²SCAN+rVV10. Those on a lattice site were off by 0.70 eV (50%) and 0.75 eV (79%), against measurements that we had marked beforehand as weak.", "For the barriers against measured ones, most of which are of diffusion in the bulk and were set beside the inner hop's, in 15 cases (C, H, N and O), rev-vdW-DF2 was off by a mean 0.24 eV (18% of their mean size), and by 34% in the changes between them, which missed our mark. The first figure is 17% in RPBE, 19% in BEEF-vdW and 19% in r²SCAN+rVV10.", "In random samples, the differences between a case's states and tops moved by a mean 0.01 eV (1% of their mean size) and at most 0.10 eV, in 174 cases, with two more k-points each way in rev-vdW-DF2. Lone atoms' formation energies then moved by a mean 0.01 eV (1% of their mean size) and at most 0.14 eV, in 171 cases. The Bader charges' grid wasn't tested.", "Our DFT code, a second code with its own datasets, differed on the energies between states and tops by a mean 0.02 eV (1% of their mean size) and at most 0.14 eV, in 122 cases, and in r²SCAN+rVV10 by a mean 0.02 eV (1% of their mean size) and at most 0.15 eV, in 122 cases. It didn't repeat the formation energies.", "On lattice sites, a larger slab moved those differences in rev-vdW-DF2 by a mean 0.11 eV (13% of their mean size) and at most 0.53 eV, in 18 cases, and the formation energies by a mean 0.09 eV (5% of their mean size) and at most 0.59 eV, in 20 cases.", "Between the atoms, a larger slab moved those differences in rev-vdW-DF2 by a mean 0.08 eV (4% of their mean size) and at most 0.37 eV, in 9 cases, and the formation energies by a mean 0.05 eV (4% of their mean size) and at most 0.20 eV, in 9 cases.", "With three times the starts, on the same potential, 1 of 119 states and 1 of 15 tops were new or over 0.05 eV lower."], "states": {"on the face": {"formation_energy_eV": {"from": "HF less ½ H2, in the gas", "rev-vdW-DF2": -2.05, "RPBE": -1.83, "BEEF-vdW": -2.03, "r²SCAN+rVV10": -2.14, "range": "0.31 eV, 15% of their mean size", "signs": "agree"}, "in_rev-vdW-DF2": {"depth_Å": -1.8, "height_over_the_clean_face's_outermost_atoms_Å": 1.95, "nearest_neighbours_Å": {"Ti": [1.8]}, "bader_charge_e": -0.65, "largest_move_of_a_film_atom_Å": 0.2, "strain_energy_of_the_film_without_its_guests_on_the_structures_mesh_eV": 0.16, "wavenumbers_cm-1": "91 105 566", "it_and_its_neighbours_Å": "F 0.00 0.00 1.95; Ti -0.01 0.06 0.15"}}, "shallow": {"formation_energy_eV": {"from": "HF less ½ H2, in the gas", "rev-vdW-DF2": 0.89, "RPBE": 1.47, "BEEF-vdW": 1.19, "r²SCAN+rVV10": 0.92, "range": "0.58 eV, 52% of their mean size", "signs": "agree"}, "energy_over_that_on_the_face_eV": {"rev-vdW-DF2": 2.94, "RPBE": 3.3, "BEEF-vdW": 3.21, "r²SCAN+rVV10": 3.06, "range": "0.36 eV, 12% of their mean size", "signs": "agree"}, "in_rev-vdW-DF2": {"depth_Å": 0.91, "height_over_the_clean_face's_outermost_atoms_Å": -0.9, "nearest_neighbours_Å": {"Si": [1.97], "Ti": [2.04, 2.13]}, "bader_charge_e": -0.87, "largest_move_of_a_film_atom_Å": 1.48, "strain_energy_of_the_film_without_its_guests_on_the_structures_mesh_eV": 1.4, "wavenumbers_cm-1": "247 310 360", "it_and_its_neighbours_Å": "F 0.00 0.00 -0.90; Si -0.89 -0.23 0.84; Ti 0.92 1.61 -0.06; Ti 0.94 0.24 -2.80"}}, "deep": {"formation_energy_eV": {"from": "HF less ½ H2, in the gas", "rev-vdW-DF2": 1.8, "RPBE": 2.32, "BEEF-vdW": 2.17, "r²SCAN+rVV10": 1.89, "range": "0.52 eV, 25% of their mean size", "signs": "agree"}, "energy_over_that_on_the_face_eV": {"rev-vdW-DF2": 3.85, "RPBE": 4.15, "BEEF-vdW": 4.2, "r²SCAN+rVV10": 4.03, "range": "0.35 eV, 9% of their mean size", "signs": "agree"}, "in_rev-vdW-DF2": {"depth_Å": 2.51, "height_over_the_clean_face's_outermost_atoms_Å": -2.63, "nearest_neighbours_Å": {"Si": [1.84], "Ti": [2.01, 2.15]}, "bader_charge_e": -0.93, "largest_move_of_a_film_atom_Å": 0.9, "strain_energy_of_the_film_without_its_guests_on_the_structures_mesh_eV": 1.84, "wavenumbers_cm-1": "215 345 407", "it_and_its_neighbours_Å": "F 0.00 0.00 -2.63; Si 0.76 -1.23 -1.49; Ti 1.15 1.63 -2.93; Ti -0.98 -0.13 -4.53"}}}, "doubts": ["Some of these results are doubtful; see the notes after them."], "notes_on_the_results": {"doubts": ["The shallow state has one of the film's atoms 1.5 Å off its site, so its energy includes that rearrangement.", "The shallow state isn't the lowest that was found. A structure with one of the film's atoms moved by over 1.5 Å lies 0.13 eV lower, in rev-vdW-DF2 on the structures' mesh, and such structures weren't sought for themselves.", "The deep state isn't the lowest that was found. A structure with one of the film's atoms moved by over 1.5 Å lies 0.34 eV lower, in rev-vdW-DF2 on the structures' mesh, and such structures weren't sought for themselves."]}, "run_times": ["rev-vdW-DF2 single points on a crystal at several volumes in VASP (6 atoms): 784 s on 16 vCPUs (AMD EPYC).", "RPBE single points on a crystal at several volumes in VASP (6 atoms): 281 s on 16 vCPUs (AMD EPYC).", "BEEF-vdW single points on a crystal at several volumes in VASP (6 atoms): 917 s on 16 vCPUs (AMD EPYC).", "r²SCAN+rVV10 single points on a crystal at several volumes in VASP (6 atoms): 1,004 s on 16 vCPUs (AMD EPYC).", "a search with the learned potential PET-MAD, 5 runs (60 to 61 atoms): 27 to 2,127 s each on 16 vCPUs (AMD EPYC).", "rev-vdW-DF2 relaxation of a slab in VASP, with the learned potential PET-MAD choosing the steps, 20 runs (60 to 61 atoms): 572 to 4,790 s each on 16 vCPUs (AMD EPYC, Intel Xeon).", "rev-vdW-DF2 single point on a slab in VASP, with Bader's charges by critic2, 7 runs (60 to 61 atoms): 597 to 3,854 s each on 16 vCPUs (AMD EPYC, Intel Xeon).", "RPBE, BEEF-vdW and r²SCAN+rVV10 single points on a slab in VASP, 6 runs (60 to 61 atoms): 2,307 to 8,532 s each on 16 vCPUs (AMD EPYC, Intel Xeon).", "rev-vdW-DF2 test for spin in VASP (60 atoms): 1,679 s on 16 vCPUs (Intel Xeon).", "rev-vdW-DF2 test for spin, force constants of a guest, and single point without it in VASP, 5 runs (61 atoms): 2,601 to 8,582 s each on 16 vCPUs (AMD EPYC).", "rev-vdW-DF2 search for a saddle in VASP, with the learned potential PET-MAD choosing the steps, 5 runs (61 atoms): 886 to 2,591 s each on 16 vCPUs (AMD EPYC, Intel Xeon).", "rev-vdW-DF2 relaxations from a saddle's two sides in VASP, with the learned potential PET-MAD choosing the steps, 2 runs (61 atoms): 3,306 to 3,596 s each on 16 vCPUs (AMD EPYC, Intel Xeon).", "rev-vdW-DF2 band between two minima in VASP, with the learned potential PET-MAD choosing the steps, 2 runs (61 atoms): 824 to 4,248 s each on 32 vCPUs (AMD EPYC).", "rev-vdW-DF2 relaxation of a molecule, and its single points in four functionals, in VASP, 2 runs (2 atoms): 132 to 278 s each on 16 vCPUs (AMD EPYC, Intel Xeon)."]}